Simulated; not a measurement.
{"formula": "La2Co2SnC", "space_group": "Immm", "property": "Bader charges", "method": {"name": "r²SCAN, with Bader's analysis of the density", "program": "our DFT code", "known_error": "In our tests on over 100 crystals, our DFT code's and VASP's mean charges of an element differed by 0.01 e in the median, and by about 0.3 e at most, in perchlorates, where our DFT code's match a calculation with all the electrons."}, "notes": ["A Bader charge is not an oxidation state: in a salt it's usually smaller, and in an alloy it also counts how the atoms share the space.", "Our own script averages the atoms' charges, and gives any maximum of the density on a bond between two like atoms of a non-metal or metalloid to those atoms.", "Electrons between the atoms, as in an electride, count as an atom's unless the density has a maximum there.", "The values leave out spin–orbit coupling.", "The remaining notes are on the crystal's structure and ground state.", "r²SCAN puts the magnetic metals Cr, Fe and Co too low in energy beside many of their compounds, so one that has been made can seem unstable, most of all where that element is among its competing phases.", "r²SCAN can give a metal moments that are too large, or that the real one lacks, and can choose the wrong order."], "values": {"mean_charges_e": {"La": 1.46, "Co": -0.41, "Sn": -0.77, "C": -1.33}, "mean_basin_volumes_Å3": {"La": 23.1, "Co": 16.6, "Sn": 28.3, "C": 13.8}}, "structure": {"cell": {"a": 4.379, "b": 6.179, "c": 8.98}, "sites": [["La", "4i", 0, 0, 0.3096], ["Co", "4g", 0, 0.2169, 0], ["Sn", "2b", 0, 0.5, 0.5], ["C", "2d", 0.5, 0, 0.5]], "relaxed_in": "r²SCAN", "starting_structure": "a calculated one, made by putting other elements into a structure from the Materials Project or the Crystallography Open Database and relaxing it with the learned potential PET-OMat"}, "ground_state": {"method": "r²SCAN", "program": "our DFT code", "energy_above_hull_meV_per_atom": 108, "magnetic_order": "antiferromagnetic"}, "run_times": {"this_property": ["Our DFT code, r²SCAN single point with Bader charges (12 atoms, 384 k-points, spin-polarised): 88 s on 16 vCPUs (AMD EPYC)."]}}